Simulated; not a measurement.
{"formula": "SrTiGe2O7", "space_group": "C2", "property": "electronic permittivity and Born charges", "method": {"name": "HSE06 perturbation theory, with the ions held, on the structure from r²SCAN", "program": "dft", "known_error": "In our tests of HSE06 on 19 crystals without moments, the electronic permittivity was typically 2% from the measured one, and at worst 35% too low."}, "notes": ["The indices and the reflectance, at normal incidence, hold well below the gap and above the vibrations, and the polarisability is by Clausius and Mossotti's relation. A single permittivity is a mean over directions, and the single index and the reflectance follow from the mean electronic permittivity. The principal indices are listed lowest first, and the birefringence is their spread.", "Tensors have x along a and y in the plane of a and b, and a Born tensor is that of the atom at its site's listed position, with a row for each direction of the field. An element's sites are numbered in the structure's order.", "The structure's stability wasn't tested in HSE06.", "The remaining notes are on the crystal's structure and ground state.", "In a wide-gap oxide of Ti, V, Nb, Ta, Mo or W, the gap in r²SCAN is typically 0 to 15% below the measured edge of absorption, by our tests."], "structure": {"cell": {"a": 7.033, "b": 8.495, "c": 4.776, "beta": 98.83}, "sites": [["Sr", "2a", 0, 0, 0], ["Ti", "2a", 0, 0.5842, 0], ["Ge", "4c", 0.2214, 0.2637, 0.4328], ["O", "2b", 0, 0.1758, 0.5], ["O", "4c", 0.1222, 0.7705, 0.2539], ["O", "4c", 0.166, 0.4348, 0.2293], ["O", "4c", 0.2027, 0.6168, 0.7837]], "relaxed_in": "r²SCAN", "starting_structure": "a calculated one from the Alexandria database"}, "values": {"electronic_permittivity": 3.68, "refractive_index": 1.92, "principal_refractive_indices": [1.902, 1.906, 1.946], "birefringence": 0.044, "reflectance_below_the_gap": 0.099, "electronic_polarisability_Å3_per_formula_unit": 15.9, "electronic_permittivity_tensor": [[3.75, 0, 0.07], [0, 3.62, 0], [0.07, 0, 3.67]], "born_charges_e": [{"site": "Sr", "mean": 2.53, "tensor": [[2.8, 0, 0.29], [0, 2.59, 0], [0.2, 0, 2.2]]}, {"site": "Ti", "mean": 5.55, "tensor": [[5.93, 0, 0], [0, 5.24, 0], [0.24, 0, 5.48]]}, {"site": "Ge", "mean": 3.84, "tensor": [[3.9, -0.66, 0], [-0.53, 3.65, -0.48], [-0.07, -0.15, 3.98]]}, {"site": "O1", "mean": -2.07, "tensor": [[-3.08, 0, 0.37], [0, -1.51, 0], [0.57, 0, -1.63]]}, {"site": "O2", "mean": -2.16, "tensor": [[-1.72, -0.3, -0.72], [-0.28, -2.15, -0.4], [-0.79, -0.46, -2.6]]}, {"site": "O3", "mean": -2.34, "tensor": [[-1.91, 0.9, -0.59], [0.94, -2.93, 1.34], [-0.66, 1.19, -2.19]]}, {"site": "O4", "mean": -2.34, "tensor": [[-3.09, -0.53, 0.98], [-0.51, -1.72, 0.66], [1.02, 0.65, -2.21]]}]}, "ground_state": {"method": "r²SCAN", "program": "dft", "energy_above_hull_meV_per_atom": 56, "magnetic_order": "none"}, "run_times": {"this_property": ["HSE06 single point (11 atoms, 24 k-points): 8 s on 16 vCPUs (AMD EPYC).", "HSE06 DFPT permittivity and Born charges with their ground state (11 atoms, 24 k-points, further k-points of its own for the field's response): 45 s on 16 vCPUs (Intel Xeon).", "Together these used 14 vCPU-minutes."]}}